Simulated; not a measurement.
{"formula": "ZrCuInGa", "space_group": "Pmmm", "property": "optical response and colour of a metal", "method": {"name": "r²SCAN", "program": "dft", "known_error": "In our tests on 21 metals, its reflectance near 633 nm missed the measured one by 4 percentage points in the median, but by 19 to 28 in copper, TiN and AuAl₂, and in an earlier test by 38 in VN."}, "notes": ["The spectrum is that of independent particles, without local fields or spin–orbit coupling. The free electrons' damping isn't calculated, but taken as 0.1 eV. The transitions between bands are smeared by 0.1 eV, and their lifetimes, which would smooth peaks and dips, are left out.", "A reflectance is a flat surface's at normal incidence, and the colour is that of its mirror reflection in daylight. They and ε are means over polarisations. The film is free-standing and has that mean ε, and the sunlight is AM1.5G. The sphere is far smaller than the wavelength, and a value for a range is a mean over photon energy. The dip is the lowest clear local minimum from 390 to 750 nm, and its place is only rough.", "r²SCAN puts the filled d bands of Cu too high, so any transitions from them begin too low, in a true metal by some tenths of an eV.", "The lowest plasmon is taken as the first energy at which ε₁ rises through zero with an ε₂ under 2, or under 5 if that zero is sharp. The strongest peak of energy loss can lie far higher. Over 8 eV ε₁ often grazes zero, so the plasmon can be many eV wide, and another zero could have counted. Its energy hasn't been tested against measurement."], "values": {"unscreened_plasma_energy_of_free_electrons_eV": 4.85, "least_unscreened_plasma_energy_over_polarisations_eV": 4.05, "polarisation_of_plasmon_and_onset": "along a", "lowest_plasmon_eV": 14.19, "interband_onset_eV": null, "reflectance_percent": {"450 nm": 53, "550 nm": 51, "633 nm": 48, "650 nm": 47}, "permittivity_at_633_nm": {"ε1": 9.1, "ε2": 18}, "dip_in_reflectance": {"wavelength_nm": 660, "reflectance_percent": 47}, "interband_ε2": {"0.5 eV": 22, "0.75 eV": 22, "1 eV": 21, "1.25 eV": 18, "1.5 eV": 17, "2 eV": 19, "3 eV": 16, "5 eV": 13}, "colour_CIELAB": {"L*": 76, "a*": -2, "b*": -2, "C*": 3}, "sunlight_absorbed_by_an_opaque_piece_percent": 46, "daylight_through_a_10_nm_film_percent": 21, "width_of_hyperbolic_range_eV": 0.0, "absorption_of_a_small_sphere_in_water_um2_per_um3": {"400 to 700 nm": 12, "700 to 1350 nm": 6.5}, "mean_interband_ε2_from_800_to_2500_nm": 20}, "structure": {"cell": {"a": 3.996, "b": 4.088, "c": 4.327}, "sites": [["Zr", "1a", 0, 0, 0], ["Cu", "1d", 0.5, 0, 0.5], ["In", "1g", 0, 0.5, 0.5], ["Ga", "1f", 0.5, 0.5, 0]], "relaxed_in": "r²SCAN", "starting_structure": "a calculated one from the Alexandria database"}, "ground_state": {"method": "r²SCAN", "program": "dft", "energy_above_hull_meV_per_atom": 61, "magnetic_order": "none"}, "notes_on_the_results": {"notes": ["The free electrons' plasma energy is 4.85 eV (5.3 along a, 5.1 along b and 4.0 along c). The plasmon is given for light polarised along a, where the crystal conducts best. That polarisation's ε₁ first rises through zero at 1.37 eV, but with an ε₂ of 17 that is too damped to count as a plasmon. The lowest zero that is sharp, or has little loss, is the plasmon at 14.19 eV.", "Up to 8 eV, the mean ε₂ of the transitions between bands has local peaks of 23 at 0.6 eV and 22 at 2.4 eV. For light polarised along a, the ε₂ of the transitions between bands is already over 1 at 0.3 eV, the lowest energy that is looked at, so no onset is given. A clear window, in which it stays under 1 just above the plasmon, is looked for only where the plasmon lies under 5 eV.", "At 633 nm, depending on the polarisation, it reflects 49% along a, 44% along b and 49% along c, a contrast of 5 points.", "The absorption of a small sphere of it in water has no strong, clear peak between 0.5 and 5 eV, but rises to 42 μm² per μm³ by 5 eV. The sphere's plasmon needs ε₁ near −3.5 and a small ε₂.", "From 2.48 eV to 4.30 eV, ε₁ is negative for one polarisation and positive for another, and that is the widest of several such stretches. But to count as hyperbolic it has to be larger in size than ε₂ in both, and no such range is 0.05 eV wide. Within that stretch it comes nearest at 3.82 eV, where ε is 2.5 + 11i along a, 0.72 + 14i along b and −2.5 + 11i along c."]}, "run_times": {"this_property": ["r²SCAN single point with independent-particle optics (4 atoms, 864 k-points, 432-point k-mesh for the optics, 57 bands, k·p interpolation between the k-points): 40 s on 4 vCPUs (AMD EPYC)."]}}